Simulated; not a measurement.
{"formula": "Y4CuIn", "space_group": "P2_1/m", "property": "relaxed structure and formation energy", "method": {"name": "r²SCAN", "program": "dft", "known_error": "On alloys and other crystals with few anions or none in our tests, it missed measured formation enthalpies by 0.05 eV per atom and volumes by 1.5% on average. Its competing phases and elements may have used any of our builds. Put on one zero, their energies agreed within 0.13 meV per atom in nine of ten, but about one magnetic run in fifty ended in another state."}, "notes": ["A learned potential took the relaxation's first steps, and DFT finished it. No distortion of lower symmetry was looked for, except any that an order of spins or orbitals brings, so the crystal may be unstable against one.", "The hull is built from a list of measured and predicted phases of these elements, in the same method. Most of those were relaxed by a learned potential and then loosely by DFT, which in a few left the potential's cell as it was.", "In our tests the cohesive energies of 22 transition metals missed by 0.4 eV per atom on average, and a compound carries its elements' errors in proportion.", "The states at the Fermi level are averaged over about 0.1 eV.", "A label such as Y1 counts that element's sites, in the structure's order.", "The formation energy is relative to hcp Y (ferromagnetic in r²SCAN, unlike the real metal; the moments lower that metal by about 40 meV per Y atom), fcc Cu and tetragonal In.", "Our list of phases has no other structure of this formula, so none was compared."], "values": {"formation_energy_eV_per_atom": -0.282, "energy_above_hull_meV_per_atom": 53, "cohesive_energy_eV_per_atom": 4.08, "band_gap_eV": 0.0, "states_at_fermi_level_per_eV_per_atom": 0.66, "unenhanced_sommerfeld_coefficient_mJ_per_K2_per_mol_of_atoms": 1.56, "density_g_per_cm3": 5.47, "volume_Å3_per_atom": 27.02, "magnetic_order": "none", "dimensions_of_bonding": 3, "is_polar": false, "nearest_neighbours_Å": {"Y–Cu": 2.71, "Y–In": 3.16}, "neighbours": {"Y1": "2 Cu at 2.71 and 2.87 Å (144° apart), 1 In at 3.16 Å and 6 Y (2 at 3.50, 2 at 3.51 and 2 at 3.69 Å)", "Y2": "1 Cu at 3.02 Å, 4 In (1 at 3.20, 1 at 3.22 and 2 at 3.59 Å) and 6 Y (2 at 3.39, 2 at 3.43 and 2 at 3.61 Å)", "Y3": "2 Cu at 2.90 and 3.13 Å, 8 Y at 3.34 to 3.79 Å and 3 In (2 at 3.40 and 1 at 3.45 Å)", "Cu": "7 Y at 2.71 to 3.13 Å", "In": "11 Y at 3.16 to 3.59 Å"}, "shortest_distances_of_other_pairs_Å": {"Cu–Cu": 3.99}, "lowest_mixture_of_other_formulas": [{"formula": "Y8CuIn3", "space_group": "P6_3mc", "share_of_atoms": 0.435, "formation_energy_eV_per_atom": -0.415, "structure_is_by_analogy": true}, {"formula": "Y14Cu3In3", "space_group": "P4_2/nmc", "share_of_atoms": 0.29, "formation_energy_eV_per_atom": -0.303, "structure_is_by_analogy": true}, {"formula": "Y12Cu6In", "space_group": "Im-3", "share_of_atoms": 0.275, "formation_energy_eV_per_atom": -0.24, "structure_is_from": "Alexandria"}], "energy_above_that_mixture_meV_per_atom": 53}, "structure": {"cell": {"a": 5.305, "b": 7.133, "c": 8.69, "beta": 99.55}, "sites": [["Y", "2e", 0.1438, 0.25, 0.0479], ["Y", "2e", 0.7863, 0.25, 0.6279], ["Y", "4f", 0.3225, 0.5158, 0.7451], ["Cu", "2e", 0.6321, 0.25, 0.9474], ["In", "2e", 0.2271, 0.25, 0.4165]], "relaxed_in": "r²SCAN", "before_relaxation": {"source": "a calculated one from the Alexandria database", "space_group": "P2_1/m", "cell": {"a": 5.365, "b": 7.094, "c": 8.695, "beta": 99.56}, "sites": [["Y", "2e", 0.1444, 0.25, 0.0486], ["Y", "2e", 0.7867, 0.25, 0.6277], ["Y", "4f", 0.3208, 0.5156, 0.7439], ["Cu", "2e", 0.632, 0.25, 0.9488], ["In", "2e", 0.2284, 0.25, 0.4178]]}}, "notes_on_the_results": {"notes": ["No lower state came from starting with parallel or opposed spins."]}, "run_times": {"relaxation_and_ground_state": ["The learned potential PET-MAD, first guess at the structure, which DFT may not use (12 atoms): 15 s on 4 vCPUs (AMD EPYC).", "r²SCAN single point, 3 runs (12 atoms): from 17 s (112 k-points, light settings) to 47 s (36 k-points, spin-polarised) on 4 vCPUs (AMD EPYC), summing to 81 s.", "r²SCAN single point, 9 runs: from 16 s (12 atoms, 112 k-points, spin-polarised, light settings) to 63 s (24 atoms, 60 k-points, spin-polarised, light settings) on 16 vCPUs (AMD EPYC), summing to 4.0 min.", "r²SCAN relaxation (12 atoms, 126 k-points, 6 steps): 23 s on 16 vCPUs (AMD EPYC).", "r²SCAN single point with band energies (12 atoms, 144 k-points, bands at 217 k-points): 25 s on 16 vCPUs (AMD EPYC).", "Together these used 82 vCPU-minutes."]}}